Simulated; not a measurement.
{"material": "amorphous SiO₂/largely crystalline HfO₂ with an oxide layer of 75% W and 25% Mo", "family": "dipole layers between amorphous silica and largely crystalline hafnia", "design": {"dopant": "W", "codopant": "Mo", "share": 25}, "added_cations_1e14_per_cm2": {"Mo": 1.81, "W": 5.44}, "method": "Learned potentials made this structure. NEP89 quenched the two films, and PET-MAD relaxed them, and then, with every mass set to 25 u, melted the middle of the stack at 5000 K, held it at 3200 K for 4.5 ps, cooled it to 1400 K in 9 ps and then to 100 K, and relaxed it. r²SCAN at 500 eV (PAW, Γ point, dipole correction) then relaxed it for up to 12 steps, towards 0.12 eV/Å. Atoms tagged 0 stayed where the potentials put them, and those tagged 2 moved as one body. The undoped stacks' and crystalline oxides' values were calculated beforehand in the DFT code, with the same PAW files. A threshold shift is the vacuum step of a blank, which is the same stack with a layer of HfO₂, less this stack's.", "check_against_measurements": "This method missed its check: for six elements, differences between mean shifts were 0.32 V off, where 0.25 was allowed and predicting no change gives 0.44. That supports a large change's direction, and not its size. The other quantities are unchecked. No measured shift was compared for Mo. No measured shift was compared for W.", "limits": "There is no silicon channel, gate metal or fixed charge, and the layer was put at the interface by hand. The potentials have no explicit long-range electrostatics. PET-MAD's energies favour large dipoles more than r²SCAN's do, so it probably exaggerates differences between layers. The slab's free faces can set its gap. The melt's height is fixed by an assumed volume for each oxide, which the added thickness mostly repeats.", "note": "This is one small glass. Its step scatters from glass to glass by 0.6 to 1.2 V, depending on the layer, so only the mean of many is a prediction. A state's shares are as the DFT code divides it among the atoms, and another division would give other shares.", "zero_of_the_shifts": "The blank only adds HfO₂ to HfO₂, which should shift nothing, yet its vacuum step lies 0.26 ± 0.05 V from that of the stack with no layer, for an unknown cause. So the zero of these shifts is unsure by about that much, and those from the blank were mostly more negative than the measured ones. This layer's mean shift is negative from the blank and positive from the stack with no layer, so the calculation doesn't show which way it moves a threshold.", "threshold_shift_of_all_cells_V": {"mean": -0.197, "standard_error": 0.074, "cells": 125, "mean_from_the_stack_with_no_layer": 0.069}, "r2SCAN": {"vacuum_step_hafnia_less_silica_eV": -1.511, "slab_gap_eV": 2.737, "highest_filled_state_shares": {"O": 0.95, "Si": 0.0, "Hf": 0.04, "Mo": 0.0, "W": 0.0}, "lowest_empty_state_shares": {"O": 0.4, "Si": 0.0, "Hf": 0.04, "Mo": 0.33, "W": 0.22}, "threshold_shift_V": 0.512, "largest_force_left_eV_per_angstrom": 0.096, "dopants": {"Mo": {"effective_coordination_number": 4.04, "oxygen_bond_angstrom": 1.786, "share_of_its_oxygens_on_Si": 0.33, "share_of_its_oxygens_on_Hf": 0.22}, "W": {"effective_coordination_number": 4.28, "oxygen_bond_angstrom": 1.815, "share_of_its_oxygens_on_Si": 0.0, "share_of_its_oxygens_on_Hf": 0.74}}, "Si_O_Si_bridges": 46, "oxygens_on_one_Si": 4, "O_O_bonds": 0}, "structure_from_the_learned_potentials": {"cell_angstrom": [10.5, 10.5, 31.0], "elements": "O O Si Si Si Si O Si O O O Si O O O O O O O O Si Si Si Si O O O O O O O Si O O O O O O Si O Si O O O Si Si Si Si O O Si Si Si O O O Si O O O O O O Si Si Si O O O O O O Hf O O O Hf O Hf O O Hf Hf O Hf O O O O Hf O Hf Hf O O O O O O O O O O O O O O O O Hf O O Hf Hf O Hf O O O O Hf Hf Hf O Hf Hf Hf Hf O O O O O O Hf O O O O Hf Hf O O Hf Mo O O O O O O O W O W O O O W O O Mo O W O O O O W O O O W O O O", "tags": "01000011111001110101001001000010001001101101101111101111101100010011000011211122222122212221112211222121211111121222211212121221121122211211212111111111111111111111111111111111", "positions_angstrom": [[1.488, 1.186, 7.025], [3.613, 1.482, 9.917], [5.208, 3.607, 6.369], [2.001, 6.512, 8.59], [0.108, 1.765, 7.72], [2.524, 10.424, 6.799], [0.213, 3.716, 11.151], [7.936, 1.024, 11.96], [3.544, 3.25, 11.827], [3.906, 0.582, 12.356], [6.95, 2.3, 12.128], [10.142, 4.735, 8.019], [2.964, 9.984, 8.318], [9.592, 8.989, 10.619], [4.739, 9.639, 10.335], [7.816, 0.199, 13.347], [0.076, 7.246, 5.226], [8.946, 7.38, 12.832], [6.92, 10.474, 6.238], [5.72, 9.17, 12.864], [5.449, 0.636, 6.572], [6.545, 5.991, 6.511], [4.183, 4.729, 11.622], [3.738, 6.014, 6.234], [5.057, 3.62, 7.986], [6.615, 3.811, 10.008], [7.717, 6.801, 5.755], [5.443, 2.107, 5.892], [2.614, 6.814, 5.402], [1.752, 9.341, 5.867], [2.199, 7.105, 10.088], [5.653, 4.68, 9.049], [9.348, 0.839, 7.21], [1.266, 7.563, 7.594], [7.546, 7.824, 10.565], [9.539, 5.99, 7.199], [3.376, 6.123, 7.819], [3.296, 8.473, 12.123], [9.506, 4.714, 10.737], [9.103, 8.836, 6.34], [4.442, 9.581, 11.942], [0.226, 1.727, 9.334], [10.342, 3.314, 7.239], [9.437, 1.467, 11.623], [6.863, 3.825, 11.605], [9.23, 7.217, 6.155], [3.165, 1.73, 11.456], [6.657, 9.804, 14.047], [4.471, 5.158, 10.067], [9.114, 4.356, 9.21], [0.236, 2.096, 10.92], [4.172, 0.146, 9.197], [2.405, 7.194, 11.71], [8.299, 4.536, 11.798], [9.883, 6.281, 10.691], [1.01, 7.43, 12.548], [9.044, 7.553, 11.247], [7.96, 9.428, 8.435], [1.572, 1.52, 11.601], [7.423, 0.102, 10.726], [6.523, 4.466, 5.943], [3.907, 4.44, 5.806], [3.986, 0.092, 6.052], [8.065, 9.298, 10.019], [1.427, 7.761, 5.977], [8.323, 10.082, 7.008], [5.657, 4.633, 12.332], [3.178, 5.844, 12.202], [5.176, 6.732, 6.044], [1.083, 5.178, 8.63], [6.45, 5.825, 8.161], [5.37, 0.556, 8.191], [7.277, 7.197, 21.677], [10.206, 8.788, 17.907], [7.585, 4.299, 23.952], [9.327, 0.465, 22.128], [4.079, 9.732, 21.557], [4.046, 6.409, 16.675], [7.586, 8.08, 25.331], [0.59, 6.833, 23.75], [4.085, 4.305, 23.962], [5.836, 5.415, 24.235], [4.083, 8.083, 25.337], [6.702, 6.898, 16.946], [5.836, 0.171, 24.244], [0.585, 4.304, 23.961], [9.335, 1.534, 25.724], [4.592, 10.32, 19.788], [2.334, 1.539, 25.731], [4.085, 2.835, 25.355], [5.835, 1.536, 25.721], [0.44, 5.321, 17.974], [9.267, 9.2, 19.776], [5.631, 6.624, 19.286], [2.335, 9.231, 25.768], [2.335, 3.983, 25.774], [2.252, 5.674, 22.131], [9.193, 6.154, 17.326], [9.332, 3.979, 25.773], [0.588, 9.558, 23.951], [4.077, 1.586, 23.768], [2.805, 8.053, 21.573], [2.334, 6.788, 25.715], [1.812, 3.687, 18.352], [7.584, 1.581, 23.766], [5.452, 8.116, 21.572], [7.427, 9.887, 20.436], [5.93, 5.698, 22.155], [10.091, 2.58, 14.117], [7.545, 5.806, 18.494], [0.406, 5.85, 19.96], [4.073, 6.834, 23.751], [7.403, 1.212, 21.523], [0.587, 8.081, 25.336], [5.837, 9.227, 25.763], [2.335, 0.177, 24.249], [7.585, 9.554, 23.945], [0.905, 8.707, 20.089], [3.154, 1.722, 16.493], [4.083, 9.558, 23.952], [8.863, 1.634, 18.137], [0.585, 2.834, 25.356], [6.261, 10.365, 18.766], [9.336, 6.784, 25.703], [0.619, 1.211, 21.459], [9.335, 5.415, 24.235], [2.335, 5.421, 24.24], [4.096, 6.451, 21.611], [5.766, 0.257, 22.204], [5.838, 3.981, 25.774], [9.738, 5.512, 22.164], [0.48, 3.206, 21.132], [5.833, 6.787, 25.702], [0.587, 1.586, 23.769], [7.585, 2.832, 25.352], [7.261, 1.655, 19.404], [2.129, 10.034, 17.622], [9.334, 9.224, 25.761], [9.851, 0.736, 19.721], [8.433, 8.242, 16.752], [9.337, 0.171, 24.244], [2.292, 0.237, 22.089], [7.583, 6.828, 23.748], [0.826, 7.063, 21.609], [4.903, 1.614, 15.864], [8.397, 3.123, 21.409], [8.44, 2.83, 16.44], [8.179, 10.302, 17.645], [5.503, 0.305, 14.754], [4.053, 2.388, 18.886], [7.96, 7.93, 18.842], [5.324, 3.096, 15.209], [9.549, 4.293, 20.798], [4.034, 4.789, 20.295], [5.114, 3.484, 19.766], [1.427, 6.949, 17.415], [9.155, 5.293, 14.438], [6.316, 4.155, 18.583], [9.555, 3.704, 15.271], [10.025, 7.928, 15.333], [7.347, 8.923, 15.189], [10.407, 6.819, 14.008], [9.33, 3.983, 18.905], [2.038, 1.946, 18.081], [3.326, 7.923, 18.796], [1.85, 1.282, 19.711], [9.277, 7.978, 21.427], [0.45, 4.12, 16.281], [4.94, 7.381, 17.76], [5.898, 1.36, 17.274], [1.203, 5.853, 14.518], [0.389, 1.652, 17.445], [1.592, 8.542, 18.345], [5.357, 9.128, 17.388], [5.779, 2.728, 21.221], [7.989, 5.702, 20.443]]}, "structure_after_r2SCAN": {"cell_angstrom": [10.5, 10.5, 31.0], "elements": "O O Si Si Si Si O Si O O O Si O O O O O O O O Si Si Si Si O O O O O O O Si O O O O O O Si O Si O O O Si Si Si Si O O Si Si Si O O O Si O O O O O O Si Si Si O O O O O O Hf O O O Hf O Hf O O Hf Hf O Hf O O O O Hf O Hf Hf O O O O O O O O O O O O O O O O Hf O O Hf Hf O Hf O O O O Hf Hf Hf O Hf Hf Hf Hf O O O O O O Hf O O O O Hf Hf O O Hf Mo O O O O O O O W O W O O O W O O Mo O W O O O O W O O O W O O O", "tags": "01000011111001110101001001000010001001101101101111101111101100010011000011211122222122212221112211222121211111121222211212121221121122211211212111111111111111111111111111111111", "positions_angstrom": [[1.488, 1.186, 7.025], [3.619, 1.484, 9.917], [5.208, 3.607, 6.369], [2.001, 6.512, 8.59], [0.108, 1.765, 7.72], [2.524, 10.424, 6.799], [0.263, 3.794, 11.124], [7.977, 1.105, 11.922], [3.594, 3.257, 11.835], [3.912, 0.594, 12.363], [6.961, 2.35, 12.133], [10.142, 4.735, 8.019], [2.964, 9.984, 8.318], [9.623, 9.057, 10.605], [4.781, 9.671, 10.346], [7.933, 0.269, 13.298], [0.076, 7.246, 5.226], [9.047, 7.515, 12.87], [6.92, 10.474, 6.238], [5.787, 9.28, 12.917], [5.449, 0.636, 6.572], [6.545, 5.991, 6.511], [4.205, 4.742, 11.619], [3.738, 6.014, 6.234], [5.057, 3.62, 7.986], [6.635, 3.84, 10.015], [7.717, 6.801, 5.755], [5.443, 2.107, 5.892], [2.614, 6.814, 5.402], [1.752, 9.341, 5.867], [2.236, 7.127, 10.074], [5.653, 4.68, 9.049], [9.348, 0.839, 7.21], [1.266, 7.563, 7.594], [7.57, 7.901, 10.63], [9.539, 5.99, 7.199], [3.376, 6.123, 7.819], [3.424, 8.447, 12.13], [9.527, 4.773, 10.742], [9.103, 8.836, 6.34], [4.509, 9.618, 11.958], [0.238, 1.757, 9.333], [10.342, 3.314, 7.239], [9.465, 1.594, 11.624], [6.886, 3.875, 11.609], [9.23, 7.217, 6.155], [3.188, 1.746, 11.455], [6.778, 9.924, 14.052], [4.472, 5.16, 10.063], [9.116, 4.399, 9.226], [0.274, 2.172, 10.904], [4.172, 0.146, 9.197], [2.479, 7.222, 11.686], [8.328, 4.574, 11.812], [9.885, 6.344, 10.712], [1.076, 7.526, 12.479], [9.087, 7.638, 11.274], [7.96, 9.428, 8.435], [1.593, 1.576, 11.599], [7.47, 0.187, 10.686], [6.523, 4.466, 5.943], [3.907, 4.44, 5.806], [3.986, 0.092, 6.052], [8.089, 9.35, 10.019], [1.427, 7.761, 5.977], [8.323, 10.082, 7.008], [5.681, 4.69, 12.326], [3.178, 5.842, 12.193], [5.176, 6.732, 6.044], [1.083, 5.178, 8.63], [6.45, 5.825, 8.161], [5.37, 0.556, 8.191], [7.786, 7.434, 21.736], [10.547, 8.912, 17.952], [8.093, 4.52, 23.98], [9.838, 0.715, 22.164], [4.576, 9.938, 21.58], [4.389, 6.808, 16.464], [8.094, 8.301, 25.359], [1.098, 7.054, 23.778], [4.593, 4.526, 23.99], [6.344, 5.636, 24.264], [4.591, 8.304, 25.365], [7.043, 7.12, 16.93], [6.344, 0.392, 24.272], [1.093, 4.525, 23.99], [9.843, 1.755, 25.752], [5.118, 10.483, 19.814], [2.842, 1.76, 25.759], [4.593, 3.056, 25.383], [6.343, 1.757, 25.75], [0.767, 5.544, 17.968], [9.731, 9.418, 19.807], [5.92, 6.796, 19.213], [2.843, 9.452, 25.796], [2.843, 4.204, 25.803], [2.75, 5.89, 22.147], [9.498, 6.394, 17.443], [9.84, 4.2, 25.801], [1.096, 9.779, 23.98], [4.586, 1.806, 23.796], [3.301, 8.253, 21.553], [2.842, 7.009, 25.743], [2.232, 3.979, 18.385], [8.092, 1.802, 23.794], [5.954, 8.316, 21.578], [7.948, 10.085, 20.563], [6.439, 5.915, 22.171], [10.496, 2.768, 14.111], [7.791, 6.074, 18.524], [0.838, 6.054, 19.968], [4.581, 7.055, 23.779], [7.886, 1.424, 21.565], [1.095, 8.302, 25.364], [6.345, 9.448, 25.791], [2.843, 0.398, 24.277], [8.093, 9.775, 23.973], [1.367, 8.918, 20.081], [3.554, 1.963, 16.545], [4.591, 9.779, 23.98], [9.295, 1.861, 18.164], [1.093, 3.055, 25.384], [6.808, 10.425, 18.826], [9.844, 7.005, 25.731], [1.119, 1.418, 21.476], [9.843, 5.636, 24.263], [2.843, 5.642, 24.268], [4.603, 6.654, 21.621], [6.262, 0.452, 22.241], [6.346, 4.202, 25.802], [10.191, 5.728, 22.185], [0.907, 3.415, 21.186], [6.341, 7.008, 25.73], [1.095, 1.807, 23.797], [8.093, 3.053, 25.38], [7.719, 1.781, 19.447], [2.458, 10.155, 17.493], [9.842, 9.445, 25.789], [10.313, 0.913, 19.733], [8.704, 8.504, 16.731], [9.845, 0.392, 24.273], [2.793, 0.452, 22.108], [8.091, 7.048, 23.776], [1.324, 7.266, 21.615], [5.32, 1.8, 15.97], [8.806, 3.392, 21.416], [8.83, 2.995, 16.443], [8.633, 10.556, 17.573], [5.704, 0.489, 14.778], [4.476, 2.601, 18.889], [8.146, 8.372, 18.824], [5.826, 3.266, 15.34], [10.007, 4.513, 20.804], [4.519, 4.946, 20.37], [5.564, 3.634, 19.816], [1.786, 7.124, 17.357], [9.398, 5.438, 14.45], [6.802, 4.304, 18.66], [9.92, 3.868, 15.268], [10.214, 8.17, 15.308], [7.523, 9.098, 15.199], [10.557, 7.001, 14.014], [9.834, 4.094, 18.941], [2.458, 2.249, 18.104], [3.688, 8.103, 18.754], [2.302, 1.507, 19.71], [9.776, 8.191, 21.447], [0.8, 4.345, 16.277], [5.25, 7.643, 17.677], [6.343, 1.47, 17.334], [1.401, 6.121, 14.543], [0.822, 1.908, 17.474], [1.947, 8.712, 18.295], [5.723, 9.37, 17.374], [6.224, 2.868, 21.262], [8.462, 6.013, 20.403]]}, "run_times": ["melt and quench of 2 cells with the learned potential PET-MAD, 64 runs (176 atoms): 2,081 to 5,469 s each on 4 vCPUs (AMD EPYC, Intel Xeon).", "r²SCAN relaxation, 127 runs (176 atoms): 154 to 815 s each on 16 vCPUs (AMD EPYC, Intel Xeon).", "HSE06 single point, 4 runs (176 atoms): 682 to 804 s each on 16 vCPUs (AMD EPYC, Intel Xeon)."]}